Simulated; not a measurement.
{"formula": "Ta2NiB2", "space_group": "P4/mbm", "property": "electric field gradients and quadrupole couplings", "method": {"name": "r²SCAN", "program": "our DFT code", "known_error": "In our tests on 74 crystals, 83 quadrupole couplings of various elements lay typically 10% from the measured ones, and within 25% four times in five, though small ones can be far off."}, "notes": ["The gradients are for atoms at rest. Vzz is the tensor's principal value of largest size. A coupling is the size of eQVzz/h, for the isotope's tabulated quadrupole moment Q (Stone, IAEA, INDC(NDS)-0833, 2021).", "Spin–orbit coupling is left out, which can move the gradients at and beside Ta. In our tests it moved some heavy elements' by next to nothing, and Bi's in Bi₂Se₃ by over half.", "The gradient at Ni is less sure than the known error says. In our repeats of gradients over 0.3 × 10²¹ V/m² that passed our other checks, our DFT code's and VASP's sizes differed by over a quarter at 17 of 48 sites of Ni and 12 of 44 of Ir, against 4% of all others."], "caution": "Some of these results are doubtful; see the notes after them.", "structure": {"cell": {"a": 5.79, "c": 3.314}, "sites": [["Ta", "4g", 0.181, 0.681, 0], ["Ni", "2b", 0, 0, 0.5], ["B", "4h", 0.3909, 0.8909, 0.5]], "relaxed_in": "r²SCAN", "starting_structure": "a calculated one from the Alexandria database"}, "values": {"sites": {"Ta": {"Vzz_1e21_V_per_m2": 10.7, "asymmetry": 0.99, "isotope": "181Ta", "quadrupole_coupling_size_MHz": 821, "highest_NQR_line_MHz": 157}, "Ni": {"Vzz_1e21_V_per_m2": -2.56, "asymmetry": 0.0, "isotope": "61Ni", "quadrupole_coupling_size_MHz": 10.0, "highest_NQR_line_MHz": 5.01}, "B": {"Vzz_1e21_V_per_m2": 0.3, "asymmetry": 0.84, "Vzz_axis": "at right angles to c", "isotope": "11B", "quadrupole_coupling_size_MHz": 0.295, "highest_NQR_line_MHz": 0.164}}}, "ground_state": {"method": "r²SCAN", "program": "our DFT code", "energy_above_hull_meV_per_atom": 76, "magnetic_order": "none"}, "notes_on_the_results": {"notes": ["By Löwdin's projections, B's p orbital along the axis of Vzz holds 0.95 electrons, and the two across it 0.92 each on average. These counts move charge from anions to cations, so they compare only between sites with like neighbours, and to about 0.03 electron. In our tests an imbalance of under 0.2 electron followed the gradient poorly.", "At Ta and Ni, a coarser mesh of k-points may change the gradient by up to a quarter, or by 0.04 × 10²¹ V/m² where it is small.", "Where the asymmetry is near 1, Vzz's sign and axis say little.", "The remaining notes are on the crystal's structure and ground state.", "Another structure of this formula, one from Alexandria in space group Immm, lies 46 meV per atom below the crystal."]}, "run_times": {"this_property": ["Our DFT code, r²SCAN single point with electric field gradients (10 atoms, 3,332 k-points): 17 s on 16 vCPUs (Intel Xeon).", "Our DFT code, r²SCAN single point with electric field gradients (10 atoms, 1,664 k-points): 19 s on 4 vCPUs (AMD EPYC).", "Our DFT code, r²SCAN single point (10 atoms, 720 k-points): 11 s on 4 vCPUs (AMD EPYC).", "Together these used 6.5 vCPU-minutes."]}}